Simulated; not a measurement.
{"formula": "Hf5Fe4Ir", "space_group": "P4/mmm", "property": "Bader charges", "method": {"name": "r²SCAN, with Bader's analysis of the density", "program": "our DFT code", "known_error": "In our tests on over 100 crystals, our DFT code's and VASP's mean charges of an element differed by 0.01 e in the median, and by about 0.3 e at most, in perchlorates, where our DFT code's match a calculation with all the electrons."}, "notes": ["Sites are numbered by element in the order of the structure's list, and are given only where an element's atoms differ by 0.05 e or more.", "A Bader charge is not an oxidation state: in a salt it's usually smaller, and in an alloy it also counts how the atoms share the space.", "Our own script averages the atoms' charges, and gives any maximum of the density on a bond between two like atoms of a non-metal or metalloid to those atoms.", "Electrons between the atoms, as in an electride, count as an atom's unless the density has a maximum there.", "The values leave out spin–orbit coupling.", "The remaining notes are on the crystal's structure and ground state.", "r²SCAN puts the magnetic metals Cr, Fe and Co too low in energy beside many of their compounds, so one that has been made can seem unstable, most of all where that element is among its competing phases.", "r²SCAN can give a metal moments that are too large, or that the real one lacks, and can choose the wrong order."], "caution": "The crystal's structure or ground state is in some doubt; see the notes after the results.", "structure": {"cell": {"a": 3.154, "c": 15.979}, "sites": [["Hf", "1a", 0, 0, 0], ["Hf", "2g", 0, 0, 0.1961], ["Hf", "2g", 0, 0, 0.3924], ["Fe", "2h", 0.5, 0.5, 0.0989], ["Fe", "2h", 0.5, 0.5, 0.2983], ["Ir", "1d", 0.5, 0.5, 0.5]], "relaxed_in": "r²SCAN", "starting_structure": "a calculated one from the Alexandria database"}, "values": {"mean_charges_e": {"Hf": 1.36, "Fe": -1.27, "Ir": -1.75}, "charges_of_unlike_sites_e": {"Hf1": 1.27, "Hf2": 1.28, "Hf3": 1.49, "Fe1": -1.29, "Fe2": -1.24}, "mean_basin_volumes_Å3": {"Hf": 13.7, "Fe": 17.1, "Ir": 22.2}}, "ground_state": {"method": "r²SCAN", "program": "our DFT code", "energy_above_hull_meV_per_atom": 77, "magnetic_order": "antiferromagnetic"}, "notes_on_the_results": {"notes": ["The remaining notes are on the crystal's structure and ground state.", "In its magnetic order, a distortion strains the crystal by up to 0.8%, which is averaged out in the structure that is given."]}, "run_times": {"this_property": ["Our DFT code, r²SCAN single point with Bader charges (20 atoms, 288 k-points, spin-polarised): 65 s on 16 vCPUs (AMD EPYC)."]}}